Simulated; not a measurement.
{"fragment": "SiCl3I", "formula": "SiCl3I", "face": "C54-TiSi₂(111)", "about": "Part of a network of reactions for the thermal atomic layer deposition of TiSi2 on itself. The slab was cut from the crystal at rev-vdW-DF2's lattice (a = 4.805, b = 8.267, c = 8.541 Å), and is 6.9 Å thick, with its lowest 42% of atoms held and Si outermost. In rev-vdW-DF2 it had the lowest surface energy of 26 endings of 9 low-index faces that aren't polar, each in its smallest cell, at chemical potentials midway between those of the film's equilibria with its two neighbouring solids. In rev-vdW-DF2's tests of this slab with Cl, CO and an adatom, a finer k-mesh than the energies' moved an energy of adsorption by up to 0.01 eV (1.1%), a wider cell (where the site was the same) by 0.006 eV (0.5%), and more held layers by 0.04 eV (3.5%), where the percentages are of those energies' mean size. The film is taken to be this form of the crystal, though it may grow in another, or be amorphous.", "method": "Plane-wave PAW DFT. rev-vdW-DF2 made the structures and vibrations, from starts that learned potentials proposed, and r²SCAN+rVV10, optB88-vdW and RPBE are single points on those structures. optB88-vdW is close kin to rev-vdW-DF2, so their agreement shows little, and RPBE has no dispersion, so it binds large fragments too weakly. A star marks what is adsorbed. Each fragment is alone in its cell on a clean face, where a film that grows is crowded and rough. Energies are electronic, with no zero-point energy unless they say so. The slab is Ti24Si48, with its lowest 30 atoms held, in a cell of 1.36 nm² by 25 Å, with a dipole correction. Its k-mesh is 2×2 shifted for structures and 3×3 for energies, which are extrapolated from a Gaussian smearing of 0.2 eV. Each energy had a search for lower electronic states. rev-vdW-DF2's also tested for a magnet, and the other methods have spin only where it found one. Free molecules and solids were relaxed in rev-vdW-DF2 too, in cells and meshes of their own, and each method has one cutoff for them and the slab. Atoms count as bonded within 1.22 times the sum of their covalent radii plus 0.1 Å, and hollows of different stacking aren't told apart. Wavenumbers are with the slab held still, so by the reduced mass the stretch of a bond to one of its atoms is too low, by up to about half where that atom is much the lighter.", "search": "The learned potential PET-MAD relaxed 112 starts, which were made by bringing the free molecule down onto the face, so a form that lies behind a barrier isn't among them. It then tried 96 changes to the lowest. Another learned potential relaxed 144 more starts. DFT relaxed 5 of the proposed structures.", "known_errors": ["Against 9 binding energies of H, O and small molecules on Ru, Rh and Ir, derived from measurements, the mean absolute error was 0.33 eV (29% of the mean size) in rev-vdW-DF2, 0.49 (43%) in r²SCAN+rVV10, 0.33 (29%) in optB88-vdW and 0.29 (25%) in RPBE. In rev-vdW-DF2, all of them were too strong. RPBE's error is mostly that of NH₃ and two alkanes, which it binds too weakly or not at all. In rev-vdW-DF2, 7 differences between them of over 0.2 eV (0.61 on average) were 25% off, and 100% had the right sign. So rev-vdW-DF2 missed our pass mark (0.2 eV and 25%, with differences under 50% off and 85% right in sign). Trends between faces are barely tested. No measured case had a halogen, a precursor or a large ligand, or was on Mo or a compound.", "A random 75 early fragments were searched again, about three times as hard and from another seed. In rev-vdW-DF2 that found a state over 0.1 eV lower (3% of a mean formation energy) in 6 of them, by at most 0.8 eV. The larger ones among them had had about 50 to 65 starts on PET-MAD, where later ones have 112."], "adsorption_energy_eV": {"reaction": "SiCl3I(g) → SiCl3I*", "rev-vdW-DF2": -0.46, "r²SCAN+rVV10": -0.47, "optB88-vdW": -0.58, "RPBE": 0.25, "range": "0.83 eV, 189% of their mean size (0.12 eV without RPBE)", "signs": "differ, but only by RPBE's"}, "formation_energy_eV": {"reaction": "3 HCl(g) + SiH4(g) + HI(g) → SiCl3I* + 4 H2(g)", "rev-vdW-DF2": -3.46, "r²SCAN+rVV10": -3.61, "optB88-vdW": -3.67, "RPBE": -2.36, "range": "1.31 eV, 40% of their mean size (0.21 eV without RPBE)", "signs": "agree"}, "desorption": {"about": "Whole, by detailed balance with an ideal gas, assuming that every collision sticks with no barrier, on 15 sites a nm². It may react sooner. The adsorbate's atoms vibrate harmonically on a rigid slab, with imaginary modes and those under 50 cm⁻¹ raised to that, which understates the entropy of what is loosely bound.", "°C": [200, 300, 400], "rev-vdW-DF2_zero_point_change_on_adsorbing_eV": 0.02, "free_energy_of_adsorption_at_10_Pa_eV": {"rev-vdW-DF2": [0.82, 1.07, 1.32], "r²SCAN+rVV10": [0.82, 1.07, 1.32], "optB88-vdW": [0.7, 0.96, 1.21]}, "log10_rate_constant_per_s": {"rev-vdW-DF2": [12.4, 13.1, 13.5], "r²SCAN+rVV10": [12.4, 13.1, 13.5], "optB88-vdW": [11.2, 12.1, 12.6], "range": [1.2, 1.0, 0.9]}, "unbound_at_this_structure_or_too_weakly_bound_for_a_rate_in": ["RPBE"]}, "in_rev-vdW-DF2": {"bonded": "no bond to the slab", "bonds_to_the_slab_Å": "none, and the nearest contact is 3.81 Å", "own_bonds_Å": {"Cl1–Si2": 2.05, "Si2–Cl3": 2.05, "Si2–Cl4": 2.04, "Si2–I5": 2.44}, "bader_charge_e": -0.04, "bader_charges_e": {"Cl1": -0.73, "Si2": 2.58, "Cl3": -0.73, "Cl4": -0.71, "I5": -0.45}, "work_function_eV": {"clean": 4.68, "with_it": 4.66}, "largest_move_of_a_slab_atom_Å": 0.01, "wavenumbers_cm-1": "8 12 16 25 29 31 110 112 155 181 184 311 488 562 577", "poses_and_their_eV_above_it_on_the_structures_mesh": [["no bond to the slab", 0.0], ["no bond to the slab", 0.02]], "structure_Å": "Cl1 0.00 0.00 3.15; Si2 1.64 -1.06 3.78; Cl3 3.32 -0.17 3.03; Cl4 1.72 -1.00 5.82; I5 1.50 -3.36 2.99"}, "run_times": ["a search for a fragment's poses with the learned potential PET-MAD (77 atoms): 489 s on 16 vCPUs (AMD EPYC).", "relaxations with a learned potential, and not DFT (77 atoms): 13 s on one shared H100.", "rev-vdW-DF2 relaxation of a slab, 6 runs (72 to 77 atoms): 25 to 253 s each on 16 vCPUs (AMD EPYC, Intel Xeon).", "rev-vdW-DF2 single point on a slab, with a search for lower electronic states, 3 runs (72 to 77 atoms): 14 to 302 s each on 16 vCPUs (AMD EPYC, Intel Xeon).", "r²SCAN+rVV10 single point on a slab, with a search for lower electronic states, 2 runs (72 to 77 atoms): 85 to 126 s each on 16 vCPUs (AMD EPYC).", "optB88-vdW single point on a slab, with a search for lower electronic states, 2 runs (72 to 77 atoms): 27 to 57 s each on 16 vCPUs (AMD EPYC).", "RPBE single point on a slab, with a search for lower electronic states, 2 runs (72 to 77 atoms): 19 to 41 s each on 16 vCPUs (AMD EPYC).", "rev-vdW-DF2 force constants of an adsorbate by finite differences in the DFT code (77 atoms): 513 s on 16 vCPUs (AMD EPYC)."]}